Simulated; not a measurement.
{"material": "amorphous SiO₂/largely crystalline HfO₂ with an oxide layer of 50% Be and 50% Mg", "family": "dipole layers between amorphous silica and largely crystalline hafnia", "design": {"dopant": "Mg", "codopant": "Be", "share": 50}, "added_cations_1e14_per_cm2": {"Be": 3.63, "Mg": 3.63}, "method": "Learned potentials made this structure. NEP89 quenched the two films, and PET-MAD relaxed them, and then, with every mass set to 25 u, melted the middle of the stack at 5000 K, held it at 3200 K for 4.5 ps, cooled it to 1400 K in 9 ps and then to 100 K, and relaxed it. r²SCAN at 500 eV (PAW, Γ point, dipole correction) then relaxed it for up to 12 steps, towards 0.12 eV/Å. Atoms tagged 0 stayed where the potentials put them, and those tagged 2 moved as one body. The undoped stacks' and crystalline oxides' values were calculated beforehand in the DFT code, with the same PAW files. A threshold shift is the vacuum step of a blank, which is the same stack with a layer of HfO₂, less this stack's.", "check_against_measurements": "This method missed its check: for six elements, differences between mean shifts were 0.32 V off, where 0.25 was allowed and predicting no change gives 0.44. That supports a large change's direction, and not its size. The other quantities are unchecked. No measured shift was compared for Be.", "limits": "There is no silicon channel, gate metal or fixed charge, and the layer was put at the interface by hand. The potentials have no explicit long-range electrostatics. PET-MAD's energies favour large dipoles more than r²SCAN's do, so it probably exaggerates differences between layers. The slab's free faces can set its gap. The melt's height is fixed by an assumed volume for each oxide, which the added thickness mostly repeats.", "note": "This is one small glass. Its step scatters from glass to glass by 0.6 to 1.2 V, depending on the layer, so only the mean of many is a prediction. A state's shares are as the DFT code divides it among the atoms, and another division would give other shares.", "zero_of_the_shifts": "The blank only adds HfO₂ to HfO₂, which should shift nothing, yet its vacuum step lies 0.26 ± 0.05 V from that of the stack with no layer, for an unknown cause. So the zero of these shifts is unsure by about that much, and those from the blank were mostly more negative than the measured ones. This layer's mean shift is negative from the blank and positive from the stack with no layer, so the calculation doesn't show which way it moves a threshold.", "threshold_shift_of_all_cells_V": {"mean": -0.134, "standard_error": 0.073, "cells": 125, "mean_from_the_stack_with_no_layer": 0.137}, "r2SCAN": {"vacuum_step_hafnia_less_silica_eV": -1.592, "slab_gap_eV": 4.015, "highest_filled_state_shares": {"Si": 0.01, "O": 0.93, "Hf": 0.0, "Be": 0.04, "Mg": 0.02}, "lowest_empty_state_shares": {"Si": 0.0, "O": 0.43, "Hf": 0.57, "Be": 0.0, "Mg": 0.0}, "threshold_shift_V": 0.052, "largest_force_left_eV_per_angstrom": 0.071, "dopants": {"Be": {"effective_coordination_number": 3.21, "oxygen_bond_angstrom": 1.575, "share_of_its_oxygens_on_Si": 0.27, "share_of_its_oxygens_on_Hf": 0.64}, "Mg": {"effective_coordination_number": 4.08, "oxygen_bond_angstrom": 1.998, "share_of_its_oxygens_on_Si": 0.65, "share_of_its_oxygens_on_Hf": 0.65}}, "Si_O_Si_bridges": 40, "oxygens_on_one_Si": 16, "O_O_bonds": 0}, "structure_from_the_learned_potentials": {"cell_angstrom": [10.5, 10.5, 28.0], "elements": "Si O Si O O O O Si Si Si O Si Si O O O O O Si O O O Si Si O O Si O O Si Si O Si O O O O O Si O O Si O O O O O Si Si O O O O Si Si O O O O O O Si Si O O O O Si O Si O O O Hf Hf O Hf Hf O Hf Hf O O O O O O O O O Hf Hf Hf O O O O O O O Hf Hf Hf Hf O O O O Hf O O O Hf O O Hf O O O O O Hf O O O O O Hf O O O O Hf O Hf Hf Hf Hf O O O O O Hf Be Mg Mg O Mg Mg Be O O O Be Be O O O O", "tags": "1111100100001101100111010101011000010011100001010010110000011100101110112221112112112111112221111212111212121111121222121121221211121111121112211111111111111111", "positions_angstrom": [[6.264, 6.803, 9.593], [5.436, 10.015, 11.519], [0.88, 3.641, 10.496], [1.368, 1.044, 12.801], [7.275, 0.268, 9.998], [4.228, 0.771, 6.036], [3.615, 0.023, 8.391], [10.399, 6.382, 10.203], [8.544, 1.323, 6.152], [1.654, 8.799, 6.656], [7.317, 7.693, 6.133], [6.32, 3.353, 6.188], [5.615, 5.508, 15.131], [7.394, 3.548, 9.935], [10.498, 6.438, 8.577], [8.921, 5.828, 10.511], [10.054, 2.836, 10.889], [3.289, 8.769, 6.487], [4.272, 9.977, 7.006], [6.669, 8.317, 9.825], [2.658, 4.714, 13.663], [7.812, 8.838, 12.004], [1.027, 1.058, 5.867], [5.979, 3.14, 9.199], [3.034, 5.487, 8.053], [5.076, 4.426, 9.093], [7.544, 6.204, 6.776], [0.381, 7.756, 10.89], [8.376, 9.32, 8.016], [5.378, 1.207, 11.47], [7.748, 4.817, 10.96], [3.107, 3.1, 7.162], [0.102, 6.146, 6.998], [7.594, 2.522, 5.604], [7.888, 10.376, 5.736], [8.069, 4.046, 12.338], [9.104, 5.886, 6.469], [1.35, 9.315, 8.198], [2.313, 1.466, 11.584], [9.698, 0.203, 10.017], [0.798, 5.206, 10.932], [2.081, 4.222, 7.697], [1.308, 1.248, 7.473], [0.946, 4.78, 6.69], [2.177, 1.953, 5.089], [2.218, 9.292, 11.811], [8.712, 1.345, 7.796], [6.842, 9.448, 10.884], [7.343, 9.203, 6.736], [6.665, 4.953, 6.196], [5.227, 1.999, 10.079], [1.139, 9.95, 5.609], [0.1, 9.639, 15.419], [3.928, 5.518, 9.418], [8.544, 0.18, 8.92], [5.803, 9.532, 7.128], [6.145, 2.661, 7.667], [0.892, 7.412, 6.348], [7.179, 6.339, 8.355], [6.494, 5.85, 10.897], [1.26, 3.598, 8.942], [10.433, 8.038, 15.3], [2.012, 0.276, 8.584], [4.918, 3.121, 5.351], [3.852, 1.224, 12.112], [10.025, 1.533, 5.507], [5.099, 0.535, 14.611], [8.658, 9.138, 13.361], [4.694, 6.941, 9.289], [3.613, 2.255, 5.862], [3.345, 5.256, 10.838], [9.547, 10.432, 12.861], [2.011, 9.792, 21.062], [9.017, 8.12, 22.192], [0.278, 5.684, 20.584], [1.615, 4.776, 16.953], [9.091, 2.872, 20.012], [8.697, 1.908, 11.995], [9.027, 4.694, 21.089], [3.073, 6.652, 14.416], [3.846, 9.902, 16.04], [7.268, 6.875, 22.32], [0.998, 2.945, 14.985], [5.829, 9.277, 16.378], [5.515, 1.728, 21.766], [3.558, 3.107, 15.641], [7.765, 9.078, 18.028], [8.924, 3.054, 18.007], [10.288, 1.347, 16.606], [9.306, 7.522, 16.379], [3.758, 0.393, 21.599], [7.259, 0.392, 21.611], [5.515, 8.129, 22.186], [3.435, 6.139, 18.542], [3.753, 3.824, 19.421], [2.802, 9.188, 17.638], [1.917, 2.309, 17.962], [3.77, 9.315, 22.902], [0.359, 9.016, 18.368], [9.018, 1.724, 21.782], [1.17, 0.357, 17.598], [0.336, 1.012, 14.557], [3.43, 4.288, 17.383], [3.778, 5.687, 20.582], [9.028, 4.379, 15.96], [2.017, 1.728, 21.764], [7.82, 6.054, 18.563], [2.006, 7.222, 20.385], [7.546, 4.47, 17.406], [3.803, 1.412, 19.868], [7.016, 1.175, 19.616], [6.797, 6.104, 16.065], [2.02, 2.721, 20.005], [5.528, 4.701, 21.079], [2.181, 0.526, 15.79], [0.257, 0.39, 21.609], [5.508, 7.221, 20.38], [3.767, 6.873, 22.323], [7.126, 1.093, 16.154], [0.263, 9.31, 22.911], [6.679, 1.653, 12.286], [6.605, 0.178, 17.813], [7.257, 9.313, 22.911], [4.198, 5.615, 16.017], [2.027, 4.698, 21.081], [0.268, 6.87, 22.329], [7.234, 3.76, 19.624], [7.283, 5.685, 20.582], [0.321, 1.201, 19.711], [6.246, 3.962, 14.875], [9.188, 2.192, 13.853], [5.516, 9.793, 21.05], [5.339, 2.241, 15.749], [0.267, 6.377, 18.65], [0.152, 3.406, 16.804], [9.223, 7.814, 18.425], [5.456, 2.777, 20.046], [2.014, 8.124, 22.191], [3.605, 8.653, 14.495], [0.31, 3.81, 19.575], [7.585, 9.368, 14.548], [9.02, 7.217, 20.384], [9.011, 9.788, 21.065], [1.938, 7.473, 18.312], [6.477, 10.317, 15.161], [3.792, 9.677, 12.829], [7.33, 8.002, 16.103], [2.349, 6.833, 12.595], [8.232, 3.887, 14.267], [0.41, 9.823, 11.202], [1.756, 7.89, 11.716], [1.351, 7.265, 15.566], [9.658, 7.912, 13.815], [1.864, 0.781, 10.134], [2.381, 3.585, 14.654], [2.57, 5.327, 12.153], [2.123, 3.037, 11.345], [5.672, 3.52, 17.488], [4.765, 0.93, 17.285], [5.106, 6.36, 13.887]]}, "structure_after_r2SCAN": {"cell_angstrom": [10.5, 10.5, 28.0], "elements": "Si O Si O O O O Si Si Si O Si Si O O O O O Si O O O Si Si O O Si O O Si Si O Si O O O O O Si O O Si O O O O O Si Si O O O O Si Si O O O O O O Si Si O O O O Si O Si O O O Hf Hf O Hf Hf O Hf Hf O O O O O O O O O Hf Hf Hf O O O O O O O Hf Hf Hf Hf O O O O Hf O O O Hf O O Hf O O O O O Hf O O O O O Hf O O O O Hf O Hf Hf Hf Hf O O O O O Hf Be Mg Mg O Mg Mg Be O O O Be Be O O O O", "tags": "1111100100001101100111010101011000010011100001010010110000011100101110112221112112112111112221111212111212121111121222121121221211121111121112211111111111111111", "positions_angstrom": [[6.226, 6.88, 9.533], [5.357, 10.1, 11.448], [0.835, 3.708, 10.511], [1.186, 1.053, 12.696], [7.284, 0.339, 10.004], [4.228, 0.771, 6.036], [3.615, 0.023, 8.391], [10.358, 6.44, 10.19], [8.544, 1.323, 6.152], [1.654, 8.799, 6.656], [7.317, 7.693, 6.133], [6.32, 3.353, 6.188], [5.464, 5.776, 14.952], [7.343, 3.573, 9.944], [10.498, 6.438, 8.577], [8.888, 5.866, 10.467], [9.974, 2.943, 10.862], [3.289, 8.769, 6.487], [4.272, 9.977, 7.006], [6.587, 8.412, 9.737], [2.44, 4.972, 13.569], [7.659, 8.856, 11.97], [1.027, 1.058, 5.867], [5.935, 3.159, 9.182], [3.034, 5.487, 8.053], [5.063, 4.464, 9.1], [7.544, 6.204, 6.776], [0.282, 7.84, 10.844], [8.376, 9.32, 8.016], [5.256, 1.288, 11.455], [7.68, 4.906, 10.898], [3.107, 3.1, 7.162], [0.102, 6.146, 6.998], [7.594, 2.522, 5.604], [7.888, 10.376, 5.736], [7.962, 4.167, 12.288], [9.104, 5.886, 6.469], [1.35, 9.315, 8.198], [2.21, 1.511, 11.541], [9.732, 0.215, 9.95], [0.778, 5.291, 10.966], [2.081, 4.222, 7.697], [1.308, 1.248, 7.473], [0.946, 4.78, 6.69], [2.177, 1.953, 5.089], [2.166, 9.441, 11.564], [8.712, 1.345, 7.796], [6.76, 9.518, 10.824], [7.343, 9.203, 6.736], [6.665, 4.953, 6.196], [5.149, 2.026, 10.035], [1.139, 9.95, 5.609], [-0.102, 9.919, 15.274], [3.911, 5.555, 9.408], [8.544, 0.18, 8.92], [5.803, 9.532, 7.128], [6.145, 2.661, 7.667], [0.892, 7.412, 6.348], [7.179, 6.339, 8.355], [6.45, 5.959, 10.858], [1.262, 3.654, 8.969], [10.267, 8.322, 15.213], [2.012, 0.276, 8.584], [4.918, 3.121, 5.351], [3.741, 1.272, 12.091], [10.025, 1.533, 5.507], [4.97, 0.803, 14.512], [8.48, 9.313, 13.293], [4.658, 6.983, 9.232], [3.613, 2.255, 5.862], [3.309, 5.324, 10.824], [9.31, 10.614, 12.739], [1.866, 10.201, 20.865], [8.872, 8.53, 21.996], [0.132, 6.093, 20.387], [1.468, 5.134, 16.673], [8.928, 3.284, 19.836], [8.542, 2.066, 11.926], [8.881, 5.104, 20.893], [2.904, 6.869, 14.313], [3.678, 10.206, 15.87], [7.122, 7.285, 22.123], [0.824, 3.206, 14.836], [5.64, 9.566, 16.288], [5.37, 2.137, 21.57], [3.41, 3.367, 15.476], [7.586, 9.419, 17.919], [8.781, 3.414, 17.84], [10.19, 1.657, 16.54], [9.115, 7.828, 16.26], [3.613, 0.802, 21.402], [7.114, 0.801, 21.414], [5.369, 8.538, 21.989], [3.252, 6.482, 18.332], [3.608, 4.222, 19.27], [2.686, 9.551, 17.532], [1.833, 2.772, 17.79], [3.624, 9.724, 22.706], [0.223, 9.402, 18.193], [8.872, 2.134, 21.586], [1.095, 0.736, 17.54], [0.182, 1.252, 14.475], [3.229, 4.554, 17.216], [3.632, 6.096, 20.386], [8.884, 4.725, 15.807], [1.871, 2.138, 21.568], [7.652, 6.436, 18.372], [1.861, 7.631, 20.189], [7.384, 4.822, 17.246], [3.648, 1.808, 19.674], [6.886, 1.579, 19.438], [6.624, 6.398, 15.894], [1.882, 3.154, 19.852], [5.382, 5.11, 20.882], [2.019, 0.833, 15.672], [0.111, 0.8, 21.413], [5.363, 7.63, 20.183], [3.622, 7.283, 22.126], [6.967, 1.364, 16.06], [0.118, 9.72, 22.714], [6.538, 1.772, 12.27], [6.391, 0.485, 17.708], [7.112, 9.722, 22.714], [4.064, 5.858, 15.851], [1.881, 5.108, 20.884], [0.122, 7.279, 22.132], [7.094, 4.17, 19.444], [7.137, 6.094, 20.385], [0.238, 1.579, 19.511], [6.111, 4.235, 14.742], [9.026, 2.365, 13.796], [5.371, 10.202, 20.854], [5.193, 2.515, 15.607], [0.11, 6.746, 18.462], [0.004, 3.742, 16.633], [9.096, 8.224, 18.263], [5.315, 3.185, 19.834], [1.868, 8.533, 21.994], [3.432, 8.88, 14.39], [0.16, 4.197, 19.4], [7.413, 9.595, 14.47], [8.875, 7.626, 20.188], [8.866, 10.197, 20.868], [1.785, 7.811, 18.031], [6.329, 10.583, 15.084], [3.715, 9.654, 12.626], [7.122, 8.283, 16.045], [2.31, 7.064, 12.454], [8.111, 4.08, 14.18], [0.278, 9.951, 11.301], [1.695, 8.045, 11.512], [1.212, 7.619, 15.58], [9.538, 8.125, 13.723], [1.852, 0.949, 10.048], [2.21, 3.827, 14.531], [2.408, 5.525, 12.045], [2.033, 3.103, 11.415], [5.524, 3.801, 17.376], [4.573, 1.249, 17.136], [4.923, 6.612, 13.71]]}, "run_times": ["melt and quench of 2 cells with the learned potential PET-MAD, 64 runs (160 atoms): 2,148 to 7,943 s each on 4 vCPUs (AMD EPYC, Intel Xeon).", "r²SCAN relaxation, 126 runs (160 atoms): 101 to 791 s each on 16 vCPUs (AMD EPYC, Intel Xeon).", "HSE06 single point, 4 runs (160 atoms): 426 to 880 s each on 16 vCPUs (AMD EPYC, Intel Xeon)."]}